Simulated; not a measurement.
{"formula": "Y3Mg4Rh4", "space_group": "Immm", "property": "orbital make-up of the electronic states", "method": {"name": "r²SCAN, with Löwdin's projections of the states", "program": "our DFT code", "known_error": "In our tests on 61 crystals, our DFT code and VASP agreed within 0.05 eV on a centre and 1 point on a share nine times in ten, but another choice of orbitals often changes a share by 10 to 60% of itself, and typically moves a centre by 0.1 eV, or by 0.3 for an early metal's d and 0.7 for a metal's p."}, "notes": ["Our DFT code projects the states on free atoms' orbitals, made orthogonal by Löwdin's method, and our own script averages over energy, so counts and shares are approximate.", "A shell's centre is the mean energy of the middle 80% of its filled states, over all its element's atoms, and its marks are the means around their 10% and 90% points. Its count includes its share of the bonds, so a formally empty shell has one too.", "Energies are from the Fermi level, and states are counted down to −12 eV, or −17 for Y 4d. A shell may have gaps between its marks, so its centre is a mean and needn't be a level. Weight in a distant band can pull a mark far out, and the centre too.", "Densities of states are of both spins, and are converged to about 5%, except beside narrow peaks and in dips. Those at the Fermi level are averaged over about 0.1 eV, so beside a steep edge they take in its tail.", "The d shell of Y is wide enough to take in part of the neighbours' states, so its weight in the filled states and at the Fermi level can be too high."], "caution": "Some of these results are doubtful; see the notes after them.", "structure": {"cell": {"a": 3.857, "b": 7.903, "c": 14.445}, "sites": [["Y", "2a", 0, 0, 0], ["Y", "4j", 0.5, 0, 0.387], ["Mg", "8l", 0, 0.3114, 0.3269], ["Rh", "4h", 0, 0.1958, 0.5], ["Rh", "4i", 0, 0, 0.2418]], "relaxed_in": "r²SCAN", "starting_structure": "a calculated one from the Alexandria database"}, "values": {"filled_shells": {"Y 4d": {"electrons_per_atom": 2.1, "centre_eV": -2.27, "lower_mark_eV": -3.6, "upper_mark_eV": -0.5}, "Rh 4d": {"electrons_per_atom": 8.8, "centre_eV": -2.15, "lower_mark_eV": -3.2, "upper_mark_eV": -1.3}}, "states_at_the_fermi_level_per_eV_per_atom": 0.38, "mean_states_per_eV_per_atom_in_ranges_from_the_fermi_level": {"−1.5 to 0 eV": 0.56, "−0.3 to 0 eV": 0.39, "0 to 0.3 eV": 0.42, "0 to 1.5 eV": 0.58}, "shares_at_the_fermi_level_percent": {"Y 4d": 34, "Rh 4d": 24, "the rest": 42}, "states_at_the_fermi_level_per_eV_per_atom_of_its_element": {"Y 4d": 0.48, "Rh 4d": 0.25}}, "ground_state": {"method": "r²SCAN", "program": "our DFT code", "energy_above_hull_meV_per_atom": 80, "magnetic_order": "none"}, "notes_on_the_results": {"notes": ["Within 1.5 eV of the Fermi level the density of states, per eV and atom and averaged over about 0.1 eV, is highest (1.77) at the lower end of that range. Within 1.5 eV of the Fermi level it is lowest (0.38) at +0.05 eV.", "The rest of the states lies in shells that aren't named, such as most elements' outer s, or in no orbital, as between the atoms. At the Fermi level it is so large that the named shells are a poor description. Most metals' empty p shells aren't projected on, so their neighbours' counts and shares take in part of that weight."]}, "run_times": {"this_property": ["Our DFT code, r²SCAN single point with density of states (11 atoms, 10×10×10 k-mesh, 18×18×18 k-mesh for the density of states): 69 s on 16 vCPUs (AMD EPYC)."]}}